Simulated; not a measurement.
{"formula": "Ba3ScAs3", "space_group": "P2_1/c", "property": "electric field gradients and quadrupole couplings", "method": {"name": "r²SCAN+rVV10", "program": "dft", "known_error": "In our tests on 74 crystals, 83 quadrupole couplings of various elements lay typically 10% from the measured ones, and within 25% four times in five, though small ones can be far off."}, "notes": ["The gradients are for atoms at rest. Vzz is the tensor's principal value of largest size. A coupling is the size of eQVzz/h, for the isotope's tabulated quadrupole moment Q (Stone, IAEA, INDC(NDS)-0833, 2021). A site's number counts its element's sites in the structure's order.", "The remaining notes are on the crystal's structure and ground state.", "The gap in r²SCAN+rVV10 is typically 20 to 30% too narrow, by our tests."], "caution": "Some of these results are doubtful; see the notes after them.", "structure": {"cell": {"a": 9.289, "b": 8.107, "c": 13.012, "beta": 97}, "sites": [["Ba", "4e", 0.085, 0.1635, 0.1283], ["Ba", "4e", 0.312, 0.7312, 0.7869], ["Ba", "4e", 0.399, 0.2321, 0.9206], ["Sc", "4e", 0.1688, 0.5851, 0.0478], ["As", "4e", 0.08, 0.0628, 0.3701], ["As", "4e", 0.2566, 0.6159, 0.5127], ["As", "4e", 0.3755, 0.0763, 0.6591]], "relaxed_in": "r²SCAN+rVV10", "starting_structure": "a calculated one from the Alexandria database"}, "values": {"sites": {"Ba1": {"Vzz_1e21_V_per_m2": 3.83, "asymmetry": 0.92, "isotope": "137Ba", "quadrupole_coupling_size_MHz": 21.8, "highest_NQR_line_MHz": 12.4}, "Ba2": {"Vzz_1e21_V_per_m2": -7.04, "asymmetry": 0.67, "isotope": "137Ba", "quadrupole_coupling_size_MHz": 40.2, "highest_NQR_line_MHz": 21.6}, "Ba3": {"Vzz_1e21_V_per_m2": -4.66, "asymmetry": 0.48, "isotope": "137Ba", "quadrupole_coupling_size_MHz": 26.6, "highest_NQR_line_MHz": 13.8}, "Sc": {"Vzz_1e21_V_per_m2": 2.44, "asymmetry": 0.22, "isotope": "45Sc", "quadrupole_coupling_size_MHz": 13.0, "highest_NQR_line_MHz": 2.77}, "As1": {"Vzz_1e21_V_per_m2": 6.89, "asymmetry": 0.56, "Vzz_axis": "at 87° to its shortest bond (to Sc)", "isotope": "75As", "quadrupole_coupling_size_MHz": 51.8, "highest_NQR_line_MHz": 27.2}, "As2": {"Vzz_1e21_V_per_m2": -5.29, "asymmetry": 0.69, "Vzz_axis": "at 17° to its shortest bond (to Sc)", "isotope": "75As", "quadrupole_coupling_size_MHz": 39.8, "highest_NQR_line_MHz": 21.4}, "As3": {"Vzz_1e21_V_per_m2": -7.79, "asymmetry": 0.32, "Vzz_axis": "towards a neighbouring Sc", "isotope": "75As", "quadrupole_coupling_size_MHz": 58.6, "highest_NQR_line_MHz": 29.8}}}, "ground_state": {"method": "r²SCAN+rVV10", "program": "dft", "energy_above_hull_meV_per_atom": 0, "magnetic_order": "none"}, "notes_on_the_results": {"notes": ["By Löwdin's projections, As1's p orbital along the axis of Vzz holds 1.35 electrons, and the two across it 1.39 each on average; As2's p orbital along the axis of Vzz holds 1.39 electrons, and the two across it 1.36 each on average; As3's p orbital along the axis of Vzz holds 1.39 electrons, and the two across it 1.36 each on average. These counts move charge from anions to cations, so they compare only between sites with like neighbours, and to about 0.03 electron. In our tests an imbalance of under 0.2 electron followed the gradient poorly.", "Where the asymmetry is near 1, Vzz's sign and axis say little."]}, "run_times": {"this_property": ["r²SCAN+rVV10 single point with electric field gradients (28 atoms, 48 k-points): 31 s on 16 vCPUs (AMD EPYC).", "r²SCAN+rVV10 single point (28 atoms, 48 k-points): 52 s on 16 vCPUs (AMD EPYC).", "Together these used 22 vCPU-minutes."]}}